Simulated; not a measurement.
{"formula": "TiNbAl", "space_group": "Pnma", "property": "plasma frequency and Fermi velocity", "method": {"name": "r²SCAN", "program": "The DFT code and BoltzTraP2 26.3.1", "known_error": "In our tests on 28 metals, its plasma frequencies missed the measured ones by 13% in the median and were mostly too high, most of all in the magnets Fe and FeSn, at 1.7 and 2.6 times the measured."}, "notes": ["BoltzTraP2 interpolated the bands from 1188 irreducible k-points. The sums over the Fermi surface are at 300 K, without spin–orbit coupling. The plasma frequency is Drude's, unscreened. All electrons are taken to have one mean free path λ, which isn't calculated. Correlations that make electrons heavier are left out."], "caution": "The crystal's structure or ground state is in some doubt; see the notes after the results.", "structure": {"cell": {"a": 5.362, "b": 4.483, "c": 8.44}, "sites": [["Ti", "4c", 0.1145, 0.25, 0.188], ["Nb", "4c", 0.1513, 0.25, 0.5258], ["Al", "4c", 0.1762, 0.25, 0.8517]], "relaxed_in": "r²SCAN", "starting_structure": "a calculated one from the Open Quantum Materials Database"}, "values": {"plasma_frequency_eV": 2.36, "rms_fermi_velocity_1e5_m_per_s": 2.13, "resistivity_times_mean_free_path_1e-16_ohm_m2": 20.0, "lowest_plasma_frequency_eV": 2.13, "highest_plasma_frequency_eV": 2.6, "resistivity_times_mean_free_path_along_best_axis_1e-16_ohm_m2": 17.5, "resistivity_times_mean_free_path_along_worst_axis_1e-16_ohm_m2": 23.4}, "ground_state": {"method": "r²SCAN", "program": "dft", "energy_above_hull_meV_per_atom": 64, "magnetic_order": "none"}, "notes_on_the_results": {"notes": ["The plasma frequency is 2.60 eV along b, 2.34 along a and 2.13 along c, with a root mean square of 2.36. On their own k-mesh, these sums have 0.80 states per eV and atom at the Fermi level.", "The resistivity times λ is 17.5 × 10⁻¹⁶ Ω m² along b, 19.9 along a and 23.4 along c, with a harmonic mean of 20.0.", "The remaining notes are on the crystal's structure and ground state.", "The crystal lies 64 meV per atom above another structure of this formula, one built by analogy with a form of TiNbGa, in space group P6_3/mmc."]}, "run_times": {"this_property": ["r²SCAN single point with band energies, 7 runs (12 atoms, 224 k-points): from 8 s (bands at 180 k-points) to 31 s (bands at 1,188 k-points) on 16 vCPUs, summing to 1.8 min.", "BoltzTraP2, band interpolation and Boltzmann transport, 4 runs (12 atoms, 7 bands): from 3 s (80 irreducible k-points) to 10 s (1,188 irreducible k-points) on 4 vCPUs (AMD EPYC), summing to 20 s.", "Together these used 31 vCPU-minutes."]}}